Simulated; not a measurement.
{"material": "amorphous SiO₂/largely crystalline HfO₂ with an oxide layer of Tm, at 10.9×10¹⁴ cations/cm²", "family": "thinner and thicker dipole layers between amorphous silica and largely crystalline hafnia", "design": {"dopant": "Tm", "codopant": null, "share": 50, "cations": 12}, "added_cations_1e14_per_cm2": {"Tm": 10.88}, "method": "Learned potentials made this structure. NEP89 quenched the two films, and PET-MAD relaxed them, and then, with every mass set to 25 u, melted the middle of the stack at 5000 K, held it at 3200 K for 4.5 ps, cooled it to 1400 K in 9 ps and then to 100 K, and relaxed it. r²SCAN in our DFT code at 500 eV (PAW, Γ point, dipole correction) then relaxed it for up to 12 steps, towards 0.12 eV/Å. Atoms tagged 0 stayed where the potentials put them, and those tagged 2 moved as one body. The undoped stacks' and crystalline oxides' values were calculated beforehand in our DFT code, with the same PAW files. A threshold shift is the vacuum step of a blank, which is the same stack with a layer of HfO₂, less this stack's. The learned potential is poor for open 4f shells, so it melted Lu in place of Tm, and only the DFT relaxation tells the two apart. There Tm is trivalent, with its 4f electrons held in the core, so their levels are left out of the gap. The blank's layer has as many cations as this one. What HSE06 adds to the blank is taken from a blank with eight. No cell was tested for whether bonds still join the silica to the hafnia.", "check_against_measurements": "At this dose the method failed its check. With La, Al and Y, mean shifts from the blank were 0.37 V off, where predicting no shift gives 0.29, though the three came out in the measured order. From the stack with no layer, which wasn't the check's zero, they were 0.20 V off. The measured values were interpolated or scaled from other doses, and the other elements and quantities are unchecked at this one. No measured shift was compared for Tm.", "limits": "There is no silicon channel, gate metal or fixed charge, and the layer was put at the interface by hand. The potentials have no explicit long-range electrostatics. PET-MAD's energies favour large dipoles more than r²SCAN's do, so it probably exaggerates differences between layers. The slab's free faces can set its gap. The melt's height is fixed by an assumed volume for each oxide, which the added thickness mostly repeats.", "note": "This is one small glass. Its step scatters from glass to glass by 0.6 to 1.2 V, depending on the layer, so only the mean of many is a prediction. A state's shares are as our DFT code divides it among the atoms, and another division would give other shares.", "caution": "Some of these results are doubtful; see the notes after them.", "zero_of_the_shifts": "The blank only adds HfO₂ to HfO₂, which should shift nothing, yet its vacuum step lies 0.41 ± 0.05 V from that of the stack with no layer, for an unknown cause. So the zero of these shifts is unsure by about that much, and those from the blank were mostly more negative than the measured ones. This layer's mean shift is negative from the blank and positive from the stack with no layer, so the calculation doesn't show which way it moves a threshold.", "threshold_shift_of_all_cells_V": {"mean": -0.392, "standard_error": 0.08, "cells": 128, "mean_from_the_stack_with_no_layer": 0.018}, "r2SCAN": {"vacuum_step_hafnia_less_silica_eV": -1.684, "slab_gap_eV": 4.285, "highest_filled_state_shares": {"Si": 0.04, "O": 0.95, "Hf": 0.0, "Tm": 0.01}, "lowest_empty_state_shares": {"Si": 0.03, "O": 0.59, "Hf": 0.25, "Tm": 0.13}, "threshold_shift_V": 0.021, "largest_force_left_eV_per_angstrom": 0.106, "dopants": {"Tm": {"effective_coordination_number": 5.18, "oxygen_bond_angstrom": 2.195, "share_of_its_oxygens_on_Si": 0.5, "share_of_its_oxygens_on_Hf": 0.42}}, "Si_O_Si_bridges": 40, "oxygens_on_one_Si": 16, "O_O_bonds": 0}, "structure_from_the_learned_potentials": {"cell_angstrom": [10.5, 10.5, 30.0], "elements": "Si O O Si O O O O O O O O O O Si O O O O Si O Si O Si O O O Si O O Si O Si Si O O O O O Si O O Si Si Si Si Si O O O O O O Si Si O O O Si Si Si Si O O O O O O Si Si O O O O O Hf O O Hf Hf O O O Hf Hf O Hf O Hf O O Hf O O O O O O O O O O Hf Hf O Hf O Hf Hf Hf O O Hf O O O O O O O O Hf O O O O O O Hf O O Hf O Hf Hf O Hf O Hf Hf Hf O O O O O Tm O Tm O O O O Tm O O Tm Tm O Tm Tm O Tm O O Tm O O Tm Tm O O Tm O", "tags": "011000001100101101111111010100100110011011101011111001101100001100000110122221121212221222111222221221211121111121112211121121211222111122212122111111111111111111111111111111", "positions_angstrom": [[5.218, 5.362, 7.796], [2.212, 6.435, 11.736], [8.812, 3.484, 9.308], [4.324, 3.213, 5.907], [1.137, 1.319, 5.722], [6.629, 0.207, 5.925], [0.399, 10.289, 7.877], [4.559, 6.758, 7.237], [9.207, 6.223, 9.89], [3.356, 1.386, 12.7], [2.836, 3.386, 5.265], [2.194, 7.564, 6.453], [0.893, 8.587, 9.862], [7.838, 1.337, 8.042], [1.876, 3.657, 9.094], [0.728, 4.509, 12.791], [4.456, 1.588, 6.036], [8.803, 8.785, 9.237], [7.226, 7.243, 11.051], [9.516, 10.45, 11.596], [5.761, 5.739, 9.276], [4.534, 9.656, 9.217], [3.891, 10.283, 10.576], [7.005, 1.417, 12.216], [0.028, 6.51, 5.304], [2.482, 5.721, 14.43], [10.154, 7.907, 7.458], [1.392, 5.89, 13.167], [5.563, 3.87, 5.031], [4.366, 4.037, 7.329], [4.194, 0.172, 12.169], [4.326, 9.26, 6.084], [7.028, 4.199, 5.732], [9.584, 4.912, 8.946], [0.643, 7.327, 13.429], [3.38, 8.829, 8.449], [7.637, 2.713, 5.941], [5.542, 8.456, 9.68], [5.794, 0.316, 12.303], [1.472, 2.885, 6.001], [3.09, 4.816, 9.574], [9.383, 8.716, 11.602], [3.942, 8.925, 14.691], [0.607, 7.782, 6.134], [3.343, 5.404, 11.066], [0.201, 0.11, 6.255], [8.682, 7.695, 10.437], [3.531, 4.268, 12.196], [3.716, 1.084, 17.046], [6.862, 2.566, 13.296], [0.301, 9.414, 17.334], [1.792, 2.91, 7.593], [9.182, 0.542, 5.944], [5.809, 6.992, 10.306], [8.303, 1.916, 9.512], [9.522, 5.233, 7.354], [7.116, 1.927, 10.64], [1.877, 2.588, 10.262], [10.381, 8.952, 8.69], [7.81, 1.194, 6.44], [5.103, 0.162, 6.477], [3.623, 8.076, 7.023], [0.64, 4.679, 9.227], [9.385, 0.849, 10.198], [5.194, 0.178, 8.085], [0.514, 9.245, 5.42], [6.644, 5.122, 7.028], [0.252, 3.848, 5.528], [9.777, 5.136, 5.767], [10.395, 2.975, 16.102], [3.616, 4.378, 17.531], [8.309, 4.967, 5.045], [0.191, 1.876, 21.057], [5.416, 8.454, 23.145], [5.418, 5.735, 22.96], [1.92, 6.989, 24.542], [1.919, 5.736, 22.96], [4.677, 6.415, 11.372], [8.908, 6.046, 20.858], [5.414, 1.734, 24.534], [7.11, 9.798, 21.18], [3.664, 0.441, 24.898], [3.668, 9.849, 21.323], [7.165, 9.572, 23.43], [0.167, 4.326, 23.448], [1.914, 3.209, 23.152], [3.673, 8.497, 19.764], [7.163, 2.881, 24.968], [8.913, 1.734, 24.536], [8.916, 3.212, 23.155], [0.127, 4.58, 21.318], [3.546, 3.473, 19.399], [8.934, 2.123, 19.231], [7.165, 8.136, 24.964], [1.91, 0.485, 22.947], [8.92, 5.74, 22.966], [8.913, 0.487, 22.947], [1.918, 8.456, 23.144], [7.133, 7.121, 21.003], [0.164, 2.88, 24.969], [5.414, 0.483, 22.946], [1.783, 2.073, 19.055], [3.666, 4.324, 23.44], [1.922, 0.745, 20.816], [0.142, 7.084, 20.983], [5.428, 5.949, 20.875], [3.668, 8.137, 24.963], [1.891, 6.022, 20.866], [7.214, 3.302, 19.526], [0.132, 3.352, 19.628], [2.484, 8.958, 15.388], [3.646, 4.584, 21.221], [5.417, 6.988, 24.543], [0.139, 3.831, 17.517], [3.713, 7.122, 21.218], [7.168, 3.982, 17.534], [7.163, 0.439, 24.903], [3.67, 5.692, 24.915], [6.932, 9.266, 17.478], [2.149, 9.954, 19.24], [3.699, 1.877, 20.794], [3.667, 9.572, 23.426], [7.179, 4.576, 21.263], [8.849, 9.008, 15.406], [7.167, 5.692, 24.92], [1.828, 4.607, 19.424], [8.917, 8.458, 23.152], [0.198, 9.876, 21.201], [8.934, 0.729, 20.814], [5.417, 3.208, 23.149], [0.174, 5.693, 24.924], [1.913, 1.734, 24.535], [8.788, 7.292, 19.046], [5.436, 0.76, 20.797], [7.165, 8.55, 19.468], [10.328, 1.404, 16.476], [0.168, 9.574, 23.428], [0.162, 0.439, 24.904], [8.919, 6.991, 24.549], [5.496, 0.445, 17.36], [7.166, 4.326, 23.446], [7.07, 1.258, 16.432], [3.664, 2.882, 24.964], [0.171, 8.137, 24.962], [7.158, 1.85, 21.057], [4.82, 7.508, 14.569], [8.922, 5.483, 17.276], [1.286, 3.236, 15.334], [7.072, 3.069, 15.324], [8.337, 0.505, 12.547], [5.675, 1.919, 18.967], [5.234, 9.886, 19.239], [5.483, 4.534, 15.259], [4.503, 5.532, 13.786], [9.075, 3.722, 15.538], [8.813, 9.927, 19.239], [5.569, 5.331, 17.298], [0.215, 8.572, 19.371], [5.326, 7.272, 19.138], [1.76, 0.579, 17.367], [8.842, 10.431, 17.029], [8.953, 4.687, 19.354], [1.404, 8.684, 11.845], [5.09, 9.774, 15.514], [2.097, 7.348, 19.246], [6.855, 8.331, 15.566], [5.421, 4.533, 19.404], [0.509, 0.116, 12.196], [1.832, 2.706, 12.305], [0.378, 8.216, 15.506], [7.201, 6.542, 16.533], [3.659, 9.325, 13.038], [1.863, 4.935, 16.474], [0.253, 6.403, 16.51]]}, "structure_after_r2SCAN": {"cell_angstrom": [10.5, 10.5, 30.0], "elements": "Si O O Si O O O O O O O O O O Si O O O O Si O Si O Si O O O Si O O Si O Si Si O O O O O Si O O Si Si Si Si Si O O O O O O Si Si O O O Si Si Si Si O O O O O O Si Si O O O O O Hf O O Hf Hf O O O Hf Hf O Hf O Hf O O Hf O O O O O O O O O O Hf Hf O Hf O Hf Hf Hf O O Hf O O O O O O O O Hf O O O O O O Hf O O Hf O Hf Hf O Hf O Hf Hf Hf O O O O O Tm O Tm O O O O Tm O O Tm Tm O Tm Tm O Tm O O Tm O O Tm Tm O O Tm O", "tags": "011000001100101101111111010100100110011011101011111001101100001100000110122221121212221222111222221221211121111121112211121121211222111122212122111111111111111111111111111111", "positions_angstrom": [[5.218, 5.362, 7.796], [2.218, 6.427, 11.558], [8.808, 3.504, 9.313], [4.324, 3.213, 5.907], [1.137, 1.319, 5.722], [6.629, 0.207, 5.925], [0.399, 10.289, 7.877], [4.559, 6.758, 7.237], [9.203, 6.249, 9.88], [3.319, 1.338, 12.702], [2.836, 3.386, 5.265], [2.194, 7.564, 6.453], [0.894, 8.573, 9.839], [7.838, 1.337, 8.042], [1.85, 3.633, 9.084], [0.585, 4.538, 12.498], [4.456, 1.588, 6.036], [8.797, 8.805, 9.215], [7.219, 7.256, 11.043], [9.47, 10.499, 11.581], [5.793, 5.76, 9.253], [4.52, 9.671, 9.2], [3.803, 10.342, 10.494], [6.894, 1.388, 12.043], [0.028, 6.51, 5.304], [2.367, 5.653, 14.199], [10.154, 7.907, 7.458], [1.328, 5.858, 12.904], [5.563, 3.87, 5.031], [4.366, 4.037, 7.329], [4.142, 0.163, 12.077], [4.326, 9.26, 6.084], [7.028, 4.199, 5.732], [9.59, 4.926, 8.948], [0.594, 7.297, 13.175], [3.38, 8.829, 8.449], [7.637, 2.713, 5.941], [5.5, 8.474, 9.735], [5.749, 0.218, 12.171], [1.472, 2.885, 6.001], [3.104, 4.78, 9.448], [9.327, 8.781, 11.577], [3.857, 8.828, 14.46], [0.607, 7.782, 6.134], [3.317, 5.354, 10.935], [0.201, 0.11, 6.255], [8.673, 7.721, 10.421], [3.419, 4.196, 12.048], [3.713, 1.046, 16.696], [6.595, 2.61, 12.991], [0.209, 9.261, 16.962], [1.792, 2.91, 7.593], [9.182, 0.542, 5.944], [5.802, 6.993, 10.299], [8.304, 1.936, 9.474], [9.522, 5.233, 7.354], [7.032, 1.868, 10.487], [1.82, 2.579, 10.26], [10.381, 8.952, 8.69], [7.81, 1.194, 6.44], [5.103, 0.162, 6.477], [3.623, 8.076, 7.023], [0.645, 4.695, 9.223], [9.386, 0.895, 10.188], [5.194, 0.178, 8.085], [0.514, 9.245, 5.42], [6.644, 5.122, 7.028], [0.252, 3.848, 5.528], [9.777, 5.136, 5.767], [10.365, 2.741, 15.559], [3.606, 4.159, 17.092], [8.309, 4.967, 5.045], [0.135, 1.567, 20.551], [5.364, 8.134, 22.634], [5.365, 5.415, 22.45], [1.867, 6.669, 24.032], [1.866, 5.416, 22.45], [4.68, 6.327, 11.324], [8.861, 5.74, 20.37], [5.362, 1.414, 24.023], [7.032, 9.489, 20.696], [3.612, 0.121, 24.388], [3.61, 9.53, 20.827], [7.113, 9.251, 22.92], [0.114, 4.006, 22.938], [1.861, 2.889, 22.641], [3.621, 8.205, 19.258], [7.11, 2.561, 24.458], [8.861, 1.414, 24.026], [8.863, 2.892, 22.645], [0.109, 4.254, 20.812], [3.51, 3.143, 18.87], [8.883, 1.786, 18.683], [7.113, 7.815, 24.454], [1.857, 0.165, 22.437], [8.868, 5.42, 22.456], [8.86, 0.167, 22.437], [1.866, 8.136, 22.634], [7.07, 6.815, 20.498], [0.111, 2.56, 24.459], [5.362, 0.163, 22.436], [1.724, 1.768, 18.56], [3.613, 4.004, 22.93], [1.881, 0.432, 20.299], [0.096, 6.759, 20.488], [5.368, 5.66, 20.393], [3.615, 7.817, 24.453], [1.845, 5.691, 20.346], [7.182, 3.026, 19.06], [0.093, 3.031, 19.117], [2.424, 8.983, 15.214], [3.56, 4.263, 20.702], [5.364, 6.667, 24.033], [0.088, 3.55, 17.001], [3.664, 6.815, 20.706], [7.129, 3.819, 17.118], [7.11, 0.119, 24.393], [3.617, 5.372, 24.405], [6.899, 9.059, 17.039], [2.146, 9.657, 18.718], [3.643, 1.56, 20.303], [3.614, 9.252, 22.916], [7.147, 4.275, 20.778], [8.814, 8.859, 15.044], [7.115, 5.372, 24.41], [1.764, 4.312, 18.859], [8.865, 8.138, 22.642], [0.168, 9.562, 20.7], [8.892, 0.434, 20.329], [5.364, 2.888, 22.639], [0.122, 5.373, 24.413], [1.86, 1.414, 24.025], [8.726, 6.976, 18.558], [5.389, 0.47, 20.328], [7.12, 8.268, 18.981], [10.346, 1.163, 15.898], [0.115, 9.254, 22.918], [0.109, 0.119, 24.394], [8.867, 6.671, 24.038], [5.448, 0.262, 16.952], [7.113, 4.006, 22.935], [7.029, 1.086, 16.066], [3.611, 2.561, 24.454], [0.118, 7.817, 24.452], [7.139, 1.55, 20.582], [4.642, 7.377, 14.408], [8.875, 5.274, 16.86], [1.251, 3.061, 14.78], [6.99, 2.936, 15.012], [8.267, 0.585, 12.491], [5.632, 1.682, 18.552], [5.173, 9.618, 18.76], [5.413, 4.396, 14.972], [4.431, 5.412, 13.55], [9.038, 3.496, 15.034], [8.755, 9.606, 18.804], [5.518, 5.212, 16.946], [0.165, 8.266, 18.893], [5.276, 6.982, 18.606], [1.782, 0.29, 16.802], [8.791, 10.318, 16.666], [8.934, 4.369, 18.889], [1.439, 8.752, 11.778], [5.054, 9.684, 15.152], [2.052, 7.04, 18.741], [6.837, 8.166, 15.136], [5.377, 4.241, 18.961], [0.463, 0.163, 12.193], [1.705, 2.646, 12.344], [0.283, 8.041, 15.218], [7.193, 6.355, 16.058], [3.578, 9.247, 12.839], [1.788, 4.723, 16.164], [0.213, 6.234, 16.238]]}, "notes_on_the_results": {"known_limit": "Where our DFT code holds a lanthanide's 4f shell in the core, it uses pslibrary's PAW files with an added f projector. That projector was set by agreement with VASP, so a repeat in VASP isn't wholly independent. "}, "run_times": ["melt and quench of 2 cells with the learned potential PET-MAD, 64 runs (174 atoms): 3,238 to 5,021 s each on 4 vCPUs (AMD EPYC).", "r²SCAN relaxation in our DFT code, 128 runs (174 atoms): 156 to 1,093 s each on 16 vCPUs (AMD EPYC, Intel Xeon).", "HSE06 single point in our DFT code, 4 runs (174 atoms): 609 to 1,750 s each on 16 vCPUs (AMD EPYC, Intel Xeon)."]}